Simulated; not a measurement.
{"formula": "BaInGaF6", "space_group": "P3m1", "property": "elastic stiffness", "method": {"name": "r²SCAN, from the stresses under strains of about 1% with the atoms relaxed, at 0 K", "program": "dft", "known_error": "In our tests of r²SCAN on semiconductors and insulators without moments, the bulk modulus was typically 6% from the measured one (167 crystals), and the shear modulus 4%, mostly too high (57)."}, "notes": ["The constants are the independent ones, in Voigt's notation, with x along a and y in the plane of a and b.", "The first three moduli are a polycrystal's, as Hill's means of Reuss's and Voigt's bounds, and they give the sound speeds and the Debye temperature. The hydrostatic bulk modulus is a single crystal's, in the limit of zero pressure. The minimum conductivity is Cahill's estimate of what vibrations alone would carry in the same solid fully disordered, at high temperature, and isn't the crystal's.", "An elastically stable crystal can still have unstable vibrations.", "The remaining notes are on the crystal's structure and ground state.", "The gap of a halide in r²SCAN is typically 25 to 35% too narrow, by our tests."], "values": {"bulk_modulus_GPa": 46.7, "shear_modulus_GPa": 19.9, "young_modulus_GPa": 52.4, "poisson_ratio": 0.31, "elastically_stable": true, "elastic_constants_GPa": {"C11": 87.5, "C12": 46.8, "C13": 29.2, "C33": 54.7, "C44": 19.5, "C14": -1.5}, "density_g_per_cm3": 5.39, "hydrostatic_bulk_modulus_GPa": 44.4, "bulk_modulus_bounds_GPa": [44.4, 48.9], "shear_modulus_bounds_GPa": [19.7, 20.2], "universal_anisotropy_index": 0.22, "bulk_over_shear_modulus": 2.34, "young_moduli_along_x_y_z_GPa": [58.1, 58.1, 42.0], "linear_compressibilities_along_x_y_z_per_TPa": [4.52, 4.52, 13.5], "longitudinal_sound_speed_km_per_s": 3.68, "transverse_sound_speed_km_per_s": 1.92, "mean_sound_speed_km_per_s": 2.15, "debye_temperature_K": 260, "minimum_lattice_thermal_conductivity_W_per_m_K": 0.69}, "structure": {"cell": {"a": 5.736, "c": 4.709}, "sites": [["Ba", "1a", 0, 0, 0], ["In", "1b", "1/3", "2/3", 0.4682], ["Ga", "1c", "2/3", "1/3", 0.6732], ["F", "3d", 0.5093, 0.4907, 0.9032], ["F", "3d", 0.8302, 0.1698, 0.4653]], "relaxed_in": "r²SCAN", "starting_structure": "a calculated one from the Alexandria database"}, "ground_state": {"method": "r²SCAN", "program": "dft", "energy_above_hull_meV_per_atom": 43, "magnetic_order": "none"}, "run_times": {"this_property": ["r²SCAN relaxation in a fixed cell for the elastic constants, 4 runs (9 atoms, 150 k-points, 5 steps): 11 to 14 s each on 16 vCPUs (AMD EPYC), summing to 52 s.", "r²SCAN relaxation in a fixed cell for the elastic constants (9 atoms, 150 k-points, 3 steps): 16 s on 4 vCPUs (AMD EPYC).", "Together these used 15 vCPU-minutes."]}}